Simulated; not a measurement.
{"formula": "Ca4Zn", "space_group": "P-42_1c", "property": "Bader charges", "method": {"name": "r²SCAN, with Bader's analysis of an all-electron density by linearised augmented plane waves (LAPW), on the structure that was relaxed by PAW", "program": "The DFT code, after a first analysis in the DFT code", "known_error": "LAPW is used since a first analysis by PAW showed a very flat density between the atoms. There a small change of the density can create, remove or multiply the electrons outside the atoms, and the DFT code warns that even a small error or strain can change an atom's charge by over 1 e. We give no figure for LAPW's own error, and these values are for one functional, one volume and one k-mesh, and for its default basis. A larger basis can still change or remove a faint maximum."}, "notes": ["A Bader charge is not an oxidation state: in a salt it's usually smaller, and in an alloy it also counts how the atoms share the space.", "Our own script averages the atoms' charges, and gives any maximum of the density on a bond between two like atoms of a non-metal or metalloid to those atoms.", "Electrons between the atoms, as in an electride, count as an atom's unless the density has a maximum there."], "values": {"mean_charges_e": {"Ca": 0.91, "Zn": -3.32}, "mean_basin_volumes_Å3": {"Ca": 25.5, "Zn": 71.7}, "electrons_outside_the_atoms_per_formula_unit": 0.31}, "structure": {"cell": {"a": 6.95, "c": 7.428}, "sites": [["Ca", "8e", 0.1541, 0.267, 0.338], ["Zn", "2a", 0, 0, 0]], "relaxed_in": "r²SCAN", "starting_structure": "a calculated one from the Alexandria database"}, "ground_state": {"method": "r²SCAN", "program": "dft", "energy_above_hull_meV_per_atom": null, "magnetic_order": null}, "notes_on_the_results": {"notes": ["The density has maxima away from the nuclei, whose 0.31 electrons per formula unit belong to no atom.", "Those maxima are faint: on the way to a nearby nucleus the density falls by at most 0.42%. The charges of a formula unit's atoms add up to the electrons outside the atoms, and so depend on them too.", "No other run in this record confirms LAPW's figures.", "The basins leave out 3% of the cell, where the density is under 0.001 electrons per bohr³ or belongs to no atom."]}, "run_times": {"this_property": ["r²SCAN single point with Bader charges (10 atoms, 250 k-points): 81 s on 4 vCPUs (Intel Xeon).", "r²SCAN all-electron LAPW single point with Bader charges (10 atoms, 250 k-points): 4.6 min on 4 vCPUs (Intel Xeon).", "Together these used 24 vCPU-minutes."]}}